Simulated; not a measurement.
{"series": "Capture at the levels of C_O in Hf₀.₅Zr₀.₅O₂ in hafnia's polar orthorhombic form, with Hf and Zr in alternate (001) planes", "what_changes": "the charge", "about": "These values are gathered from the members' own records, and the series may have further members that aren't given here. A pair of members is compared in the methods that have both. The methods disagree on it if two put it in opposite orders, each by more than any stated margin, and it's otherwise too close to tell if one is within that margin. Signs are counted likewise. A percentage is null where the mean size is within the margin. Agreement between methods doesn't show that they're right.", "quantities": [{"quantity": "the level above the valence band, in eV", "methods_and_checks": ["DFT, in supercells of 120 to 224 sites, with the screened hybrid HSE06, r²SCAN with 1/ε∞ of exact exchange (DD-r²SCAN), the middle-range hybrid HISS and plain r²SCAN. Each has its own band edges and its own curves, along the line between the two charges' minima. A small v is a vacancy. HSE06's levels passed their lab check, missing 55 measured ones, mostly in Si, Ge and GaN, by 0.13 eV on average (10% of the gap), while HISS's and r²SCAN's failed it. HSE06's differences within a host missed by 0.14 eV, nearly their own mean size, its only three in oxides were about 0.4 eV too shallow, and no gate oxide or silicon nitride was checked."], "members": [{"member": "(+5/+4)", "note": "+5 is never the stable charge. Its own record has further notes. At charges of +5 and above the search for structures is much less sure in this polar host. In C_O(+5), C has left its site. In C_O(+4), C has left its site.", "HSE06": 1.78, "DD-r²SCAN": 2.16, "HISS": 2.31, "r²SCAN": 1.02}, {"member": "(+3/+2)", "note": "Its own record has further notes. In C_O(+3), C has left its site. In C_O(+2), C has left its site.", "HSE06": 2.96, "DD-r²SCAN": 3.37, "HISS": 3.59, "r²SCAN": 2.16}, {"member": "(+1/0)", "note": "+1 is never the stable charge. 0 is never the stable charge. Its own record has further notes.", "HSE06": 3.01, "DD-r²SCAN": 3.44, "HISS": 3.68, "r²SCAN": 2.25}, {"member": "(0/-1)", "note": "0 is never the stable charge. -1 is never the stable charge. Its own record has further notes.", "HSE06": 3.19, "DD-r²SCAN": 3.34, "HISS": 3.7, "r²SCAN": 2.16}, {"member": "(-1/-2)", "note": "-1 is never the stable charge.", "HSE06": 2.92, "DD-r²SCAN": 3.38, "HISS": 3.63, "r²SCAN": 2.22}], "agreement": {"margin": 0.03, "all methods": {"on_each_member's_sign": {"disagree": 0}}, "DD-r²SCAN against HSE06": {"on_each_member's_sign": {"disagree": 0}, "on_each_pair's_order": {"agree": 6}, "mean_difference": 0.366, "mean_absolute_difference_as_percent_of_the_mean_size": 13.2, "mean_absolute_difference_in_changes_between_members_as_percent_of_their_mean_size": 23.0}, "HISS against HSE06": {"on_each_member's_sign": {"disagree": 0}, "on_each_pair's_order": {"agree": 8}, "mean_difference": 0.61, "mean_absolute_difference_as_percent_of_the_mean_size": 22.0, "mean_absolute_difference_in_changes_between_members_as_percent_of_their_mean_size": 18.6}, "r²SCAN against HSE06": {"on_each_member's_sign": {"disagree": 0}, "mean_difference": -0.81, "mean_absolute_difference_as_percent_of_the_mean_size": 29.2, "mean_absolute_difference_in_changes_between_members_as_percent_of_their_mean_size": 24.1}}}, {"quantity": "the mean of the two charges' relaxation energies, in eV", "methods_and_checks": ["DFT, in supercells of 120 to 224 sites, with the screened hybrid HSE06, r²SCAN with 1/ε∞ of exact exchange (DD-r²SCAN), the middle-range hybrid HISS and plain r²SCAN. Each has its own band edges and its own curves, along the line between the two charges' minima. A small v is a vacancy. These missed their lab check: 20 in HSE06, mostly in GaN, were too large by 0.17 eV on average (53% of their mean), as an offset and not a factor, though changes within a host were good to 28%."], "members": [{"member": "(+5/+4)", "note": "+5 is never the stable charge. Its own record has further notes. At charges of +5 and above the search for structures is much less sure in this polar host. In C_O(+5), C has left its site. In C_O(+4), C has left its site.", "HSE06": 1.56, "HISS": 1.69, "r²SCAN": 1.46}, {"member": "(+3/+2)", "note": "Its own record has further notes. In C_O(+3), C has left its site. In C_O(+2), C has left its site.", "HSE06": 1.13, "HISS": 1.21, "r²SCAN": 1.07}, {"member": "(+1/0)", "note": "+1 is never the stable charge. 0 is never the stable charge. Its own record has further notes.", "HSE06": 1.08, "DD-r²SCAN": 1.11, "r²SCAN": 1.03}, {"member": "(0/-1)", "note": "0 is never the stable charge. -1 is never the stable charge. Its own record has further notes. HSE06's, DD-r²SCAN's, HISS's and r²SCAN's rest on an extended curve.", "HSE06": 2.26, "DD-r²SCAN": 2.36, "HISS": 2.44, "r²SCAN": 2.11}, {"member": "(-1/-2)", "note": "-1 is never the stable charge.", "HSE06": 1.03, "DD-r²SCAN": 1.05, "HISS": 1.1, "r²SCAN": 0.96}]}, {"quantity": "the classical barrier to capturing an electron, in eV, where the level is in the gap and the curves give one under 2.5", "methods_and_checks": ["DFT, in supercells of 120 to 224 sites, with the screened hybrid HSE06, r²SCAN with 1/ε∞ of exact exchange (DD-r²SCAN), the middle-range hybrid HISS and plain r²SCAN. Each has its own band edges and its own curves, along the line between the two charges' minima. A small v is a vacancy. These missed their lab check: half of 16 in HSE06 were 0.12 to 2.3 eV where the measured activation energy is under 0.09, so a high one doesn't show that the real capture is slow."], "members": [{"member": "(+5/+4)", "note": "+5 is never the stable charge. Its own record has further notes. At charges of +5 and above the search for structures is much less sure in this polar host. In C_O(+5), C has left its site. In C_O(+4), C has left its site. HSE06's rests on an extended curve."}, {"member": "(+3/+2)", "note": "Its own record has further notes. In C_O(+3), C has left its site. In C_O(+2), C has left its site."}, {"member": "(+1/0)", "note": "+1 is never the stable charge. 0 is never the stable charge. Its own record has further notes."}, {"member": "(0/-1)", "note": "0 is never the stable charge. -1 is never the stable charge. Its own record has further notes. HSE06's, DD-r²SCAN's, HISS's and r²SCAN's rest on an extended curve.", "HSE06": 0.08, "DD-r²SCAN": 0.02, "HISS": 0.08}, {"member": "(-1/-2)", "note": "-1 is never the stable charge."}]}, {"quantity": "the classical barrier to capturing a hole, in eV, where the level is in the gap and the curves give one under 2.5", "methods_and_checks": ["DFT, in supercells of 120 to 224 sites, with the screened hybrid HSE06, r²SCAN with 1/ε∞ of exact exchange (DD-r²SCAN), the middle-range hybrid HISS and plain r²SCAN. Each has its own band edges and its own curves, along the line between the two charges' minima. A small v is a vacancy. These missed their lab check: half of 16 in HSE06 were 0.12 to 2.3 eV where the measured activation energy is under 0.09, so a high one doesn't show that the real capture is slow."], "members": [{"member": "(+5/+4)", "note": "+5 is never the stable charge. Its own record has further notes. At charges of +5 and above the search for structures is much less sure in this polar host. In C_O(+5), C has left its site. In C_O(+4), C has left its site.", "HSE06": 0.01, "DD-r²SCAN": 0.06, "HISS": 0.07, "r²SCAN": 0.03}, {"member": "(+3/+2)", "note": "Its own record has further notes. In C_O(+3), C has left its site. In C_O(+2), C has left its site."}, {"member": "(+1/0)", "note": "+1 is never the stable charge. 0 is never the stable charge. Its own record has further notes."}, {"member": "(0/-1)", "note": "0 is never the stable charge. -1 is never the stable charge. Its own record has further notes. HSE06's is not found, as the level stops moving."}, {"member": "(-1/-2)", "note": "-1 is never the stable charge. HSE06's, DD-r²SCAN's, HISS's and r²SCAN's rest on an extended curve."}]}]}